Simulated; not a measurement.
{"formula": "NaMg2NpO6", "space_group": "R3", "property": "effective masses", "method": {"name": "r²SCAN without spin–orbit coupling or phonons, as the bare bands' conductivity masses, averaged over each edge's carriers at 300 K", "program": "The DFT code and BoltzTraP2 26.3.1"}, "notes": ["A carrier's mass is the harmonic mean over directions.", "The distance to the next band is the least at one k-point, among the states within 0.1 eV of the edge.", "A density-of-states mass gives the effective density of states at 300 K, and can lie under the conductivity mass where a band isn't parabolic.", "Values are capped at 50 mₑ. A heavier mass is only rough, and the interpolation's noise can make it far too light.", "In reality an actinide's 5f bands are much changed by spin–orbit coupling and by correlation, which are left out, so the figures for any edge that is made of them are only a rough guide.", "Coordinates of k are in the reciprocal axes of the conventional cell.", "The remaining notes are on the crystal's structure and ground state.", "Where empty 5f levels set the gap, that in r²SCAN can be far narrower than a hybrid functional's, and we haven't tested it against measurement.", "With spin–orbit coupling a gap in r²SCAN is usually too narrow, so it needn't be nearer the real one than the gap without."], "caution": "Some of these results are doubtful; see the notes after them.", "values": {"electron_mass_mₑ": "over 50", "electron_masses_by_direction_mₑ": {"in the ab plane": "over 50", "along c": "over 50"}, "electron_density_of_states_mass_mₑ": 45, "effective_density_of_conduction_states_at_300_K_per_cm3": 7.6e+21, "conduction_bottom_at": "Γ", "distance_to_the_next_conduction_band_eV": 0.84, "hole_mass_mₑ": 3.8, "hole_masses_by_direction_mₑ": {"in the ab plane": 3.7, "along c": 3.9}, "hole_density_of_states_mass_mₑ": 14, "effective_density_of_valence_states_at_300_K_per_cm3": 1.3e+21, "valence_top_at": "near k = (0.23, 0.17, 0.62)", "distance_to_the_next_valence_band_eV": 0.08}, "structure": {"cell": {"a": 5.374, "c": 14.543}, "sites": [["Na", "3a", 0, 0, 0], ["Mg", "3a", 0, 0, 0.2063], ["Mg", "3a", 0, 0, 0.7231], ["Np", "3a", 0, 0, 0.519], ["O", "9b", 0.0048, 0.3428, 0.7854], ["O", "9b", 0.0718, 0.7087, 0.2738]], "relaxed_in": "r²SCAN", "starting_structure": "a calculated one from the Alexandria database"}, "ground_state": {"method": "r²SCAN", "program": "dft", "energy_above_hull_meV_per_atom": 93, "magnetic_order": "none"}, "notes_on_the_results": {"notes": ["Electrons, whose edge lies at Γ: 110 mₑ in the ab plane and 9400 along c, with a harmonic mean of 160. Their density-of-states mass, with all bands and valleys, is 45.0 mₑ. At the edge's own wavevector, the next band lies 0.88 eV higher. Among the states within 0.1 eV of the edge, that vertical distance falls to about 0.84 eV.", "With spin–orbit coupling the conduction bottom is at a point near k = (0.08, 0.08, 1.25), so the electrons' masses may differ from these.", "The gap of these bands, 1.40 eV, is well under HSE06's with spin–orbit coupling, 2.80, so their edges may be other states than the real ones, or have other shapes."], "on_the_method": {"known_error": "We have no test on bands as narrow as its electrons' and holes', whose masses depend strongly on the functional, and whose real carriers often hop as small polarons."}}, "run_times": {"this_property": ["r²SCAN single point with band energies, 2 runs (10 atoms, 98 k-points): 10 s (bands at 2 k-points) and 21 s (bands at 78 k-points) on 4 vCPUs (Intel Xeon).", "r²SCAN single point with band energies, 4 runs (10 atoms, 98 k-points): from 7 s (bands at 268 k-points) to 17 s (bands at 320 k-points) on 16 vCPUs, summing to 55 s.", "BoltzTraP2, band interpolation and Boltzmann transport (10 atoms, 4 bands, 603 irreducible k-points): 10 s on 4 vCPUs (AMD EPYC).", "Together these used 17 vCPU-minutes."]}}